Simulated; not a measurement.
{"formula": "C2H2N8O3Pb", "space_group": "C2/c", "property": "relaxed structure and formation energy", "method": {"name": "r²SCAN+rVV10", "program": "dft", "known_error": "On molecular and organic crystals with hydrogen in our tests, none with a Hubbard U, it put 14 formation energies 0.1 eV per atom below their measured enthalpies, and made volumes 5% too small, on average. Its competing phases and elements may have used any of our builds. Put on one zero, their energies agreed within 0.13 meV per atom in nine of ten, but about one magnetic run in fifty ended in another state."}, "notes": ["The values with spin–orbit coupling rest on a further run, with no atom moved. All the others leave it out. In our tests on four compounds of Pb, formation energies lay 0.12 eV per atom below measured enthalpies on average without the coupling, and 0.03 below with it.", "The hull is built from a list of measured and predicted phases of these elements, in the same method. Most of those were relaxed by a learned potential and then loosely by DFT, which in a few left the potential's cell as it was.", "Without spin–orbit coupling, which lowers free atoms of Tl, Pb, Bi and Po, the cohesive energy is too high.", "An organic compound can lie far above the hull and still keep, since its bonds change only over high barriers.", "The groups are judged by their atoms' distances, and leave out bonds to metals.", "A label such as O1 counts that element's sites, in the structure's order.", "The formation energy is relative to fcc Pb, graphite, O₂ molecules, N₂ molecules and H₂ molecules.", "Our list of phases has no other structure of this formula, so none was compared.", "The gap in r²SCAN+rVV10 is typically 20 to 30% too narrow, by our tests."], "structure": {"cell": {"a": 14.314, "b": 6.464, "c": 8.454, "beta": 121.34}, "sites": [["Pb", "4e", 0, 0.1003, 0.25], ["C", "8f", 0.2421, 0.2382, 0.91], ["O", "4e", 0, 0.481, 0.25], ["O", "8f", 0.0744, 0.2109, 0.0239], ["N", "8f", 0.1483, 0.1992, 0.753], ["N", "8f", 0.1708, 0.2026, 0.6185], ["N", "8f", 0.1789, 0.2428, 0.1317], ["N", "8f", 0.2252, 0.2623, 0.3148], ["H", "8f", 0.0179, 0.4258, 0.853]], "relaxed_in": "r²SCAN+rVV10", "before_relaxation": {"source": "a measured one from the Crystallography Open Database", "space_group": "C2/c", "cell": {"a": 14.342, "b": 6.576, "c": 8.472, "beta": 121.21}, "sites": [["Pb", "4e", 0, 0.0949, 0.25], ["C", "8f", 0.2427, 0.2397, 0.9102], ["O", "4e", 0, 0.4778, 0.25], ["O", "8f", 0.0731, 0.2038, 0.022], ["N", "8f", 0.1487, 0.1977, 0.7532], ["N", "8f", 0.1721, 0.2022, 0.6189], ["N", "8f", 0.1794, 0.2385, 0.1308], ["N", "8f", 0.2236, 0.2589, 0.314], ["H", "8f", 0.0142, 0.4686, 0.8527]]}}, "values": {"formation_energy_eV_per_atom": -0.076, "energy_above_hull_meV_per_atom": 492, "cohesive_energy_eV_per_atom": 4.46, "band_gap_eV": 3.32, "gap_is_direct": false, "least_direct_gap_eV": 3.35, "density_g_per_cm3": 3.91, "volume_Å3_per_atom": 10.44, "magnetic_order": "none", "formation_energy_with_spin_orbit_eV_per_atom": -0.053, "band_gap_with_spin_orbit_eV": 3.26, "least_direct_gap_with_spin_orbit_eV": 3.29, "covalent_groups_of_non_metals_per_formula_unit": {"C2N8O2": 1, "H2O": 1}, "dimensions_of_bonding": 3, "is_polar": false, "nearest_neighbours_Å": {"O–H": 0.98, "O–N": 1.3, "N–N": 1.31, "C–N": 1.33, "Pb–O": 2.46}, "neighbours": {"Pb": "5 O (1 at 2.46, 2 at 2.72 and 2 at 2.82 Å) and 4 N at 2.86 Å [2 more N at 3.15 Å]", "C": "2 N at 1.33 and 1.35 Å and 1 C at 1.43 Å", "O1": "2 H at 0.98 Å (104° apart) and 1 Pb at 2.46 Å", "O2": "1 N at 1.30 Å and 2 Pb at 2.72 and 2.82 Å", "N1": "1 C at 1.33 Å, 1 N at 1.33 Å (C–N–N 106°) and 1 Pb at 2.86 Å", "N2": "2 N at 1.31 and 1.33 Å (111° apart) and 1 Pb at 2.86 Å", "N3": "1 O at 1.30 Å, 1 N at 1.34 Å and 1 C at 1.35 Å", "N4": "2 N at 1.31 and 1.34 Å (106° apart)", "H": "1 O at 0.98 Å, facing 1 O at 1.86 Å (O–H···O 164°)"}, "lowest_mixture_of_other_formulas": [{"formula": "N2", "space_group": "P4_2/mnm", "share_of_atoms": 0.375, "formation_energy_eV_per_atom": -0.047, "structure_is_from": "the Materials Project"}, {"formula": "C3H6N6", "space_group": "P2_1/c", "share_of_atoms": 0.312, "formation_energy_eV_per_atom": -0.23}, {"formula": "PbCO3", "space_group": "Pnma", "share_of_atoms": 0.312, "formation_energy_eV_per_atom": -1.531, "structure_is_from": "the Materials Project"}], "energy_above_that_mixture_meV_per_atom": 492}, "measured": ["Measured at an unlisted temperature: a = 14.342 Å, b = 6.576 Å, c = 8.472 Å and β = 121.21° (Shang et al., Dalton transactions, 2016; COD 7040587). The relaxed volume is 2.2% smaller. In the measured cell, the relaxed fractional coordinates put every atom but H within 0.05 Å of its measured place, and every H within 0.29 Å. A measured place of H is often rough, above all where it was found with X-rays, which hardly see H and put it too near the atom that it is bonded to.", "Measured: volume 10.68 Å³/atom (293 K, diffraction)."], "notes_on_the_results": {"notes": ["DFT reaches this structure both by itself and after a learned potential has taken the relaxation's first steps. No distortion of lower symmetry was looked for, except any that an order of spins or orbitals brings, so the crystal may be unstable against one.", "Through its 5 O, Pb shares edges with 2 Pb. That count leaves out C and N.", "The relaxed crystal is itself among the listed phases, and the Materials Project or the COD lists a sample in its space group.", "No moments survive from a start with parallel spins.", "The band gap is indirect, from the zone-boundary point k = (0.5, 0.5, −0.5) to a point near k = (0, 0.33, 0). The least direct gap lies at a point near k = (0, 0.39, 0). Here k is in the reciprocal axes of the conventional cell."]}, "run_times": {"relaxation_and_ground_state": ["The learned potential PET-MAD, first guess at the structure, which DFT may not use (32 atoms): 20 s on 4 vCPUs (Intel Xeon).", "r²SCAN+rVV10 single point, 2 runs (32 atoms, 36 k-points, spin-polarised): 8 to 12 s each on 16 vCPUs (AMD EPYC).", "r²SCAN+rVV10 single point (32 atoms, 24 k-points): 10 s on 4 vCPUs (AMD EPYC).", "r²SCAN+rVV10 relaxation, 3 runs (32 atoms): from 10 s (120 k-points, 2 steps) to 19 s (36 k-points, 12 steps) on 16 vCPUs (AMD EPYC), summing to 40 s.", "r²SCAN+rVV10 single point with band energies, 2 runs (32 atoms, 36 k-points): 9 s (bands at 32 k-points) and 12 s (bands at 66 k-points) on 16 vCPUs (AMD EPYC).", "r²SCAN+rVV10+SOC single point with band energies (32 atoms, 24 k-points, bands at 13 k-points): 18 s on 16 vCPUs (AMD EPYC).", "Together these used 28 vCPU-minutes."]}}